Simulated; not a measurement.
{"series": "A surface atom desorbs with its end groups (the surface: bare InAs(110); the earlier steps: 3 × HX on one In; what leaves with it: X₃; the atom: In)", "what_changes": "the halogen X", "about": "These values are gathered from the members' own records, and the series may have further members that aren't given here. A pair of members is compared in the methods that have both. The methods disagree on it if two put it in opposite orders, each by more than any stated margin, and it's otherwise too close to tell if one is within that margin. Signs are counted likewise. A percentage is null where the mean size is within the margin. Agreement between methods doesn't show that they're right.", "quantities": [{"quantity": "the largest rise on the whole way from the reactants to the products, any desorption included, in eV", "methods_and_checks": ["Plane-wave PAW DFT on slabs in the DFT code, with no zero-point terms. A learned potential proposed the structures, r²SCAN+rVV10 converged them, and any other method is a single point on those. This sort of step hasn't been checked against measurements. Where 17 saddles from the same search were set against experiments, mostly for small molecules on silicon and metals, r²SCAN+rVV10's energy from the gas was off by 0.38 eV on average (70% of their mean size), and too low in 16. RPBE has no dispersion term, so can put a state that dispersion binds, as it does a large adsorbed molecule, far too high. The methods' agreement is therefore also counted without it."], "members": [{"member": "F", "note": "Its own record lists a doubt.", "r²SCAN+rVV10": 2.6, "HSE06-D3(BJ)": 2.54, "rev-vdW-DF2": 2.11, "RPBE": 1.4, "ωB97M-V": 2.45}, {"member": "Cl", "r²SCAN+rVV10": 1.86, "HSE06-D3(BJ)": 2.05, "rev-vdW-DF2": 1.59, "RPBE": 0.65, "ωB97M-V": 1.88}], "agreement": {"margin": 0.03, "all methods but RPBE": {"on_each_member's_sign": {"agree": 2, "disagree": 0}, "on_each_pair's_order": {"agree": 1, "disagree": 0}}, "all methods": {"on_each_member's_sign": {"agree": 2, "disagree": 0}, "on_each_pair's_order": {"agree": 1, "disagree": 0}}, "HSE06-D3(BJ) against r²SCAN+rVV10": {"on_each_member's_sign": {"agree": 2, "disagree": 0}, "on_each_pair's_order": {"agree": 1, "disagree": 0}, "mean_difference": 0.065, "mean_absolute_difference_as_percent_of_the_mean_size": 5.6, "mean_absolute_difference_in_changes_between_members_as_percent_of_their_mean_size": 33.8}, "rev-vdW-DF2 against r²SCAN+rVV10": {"on_each_member's_sign": {"agree": 2, "disagree": 0}, "on_each_pair's_order": {"agree": 1, "disagree": 0}, "mean_difference": -0.38, "mean_absolute_difference_as_percent_of_the_mean_size": 17.0, "mean_absolute_difference_in_changes_between_members_as_percent_of_their_mean_size": 29.7}, "ωB97M-V against r²SCAN+rVV10": {"on_each_member's_sign": {"agree": 2, "disagree": 0}, "on_each_pair's_order": {"agree": 1, "disagree": 0}, "mean_difference": -0.065, "mean_absolute_difference_as_percent_of_the_mean_size": 3.8, "mean_absolute_difference_in_changes_between_members_as_percent_of_their_mean_size": 23.0}, "RPBE against r²SCAN+rVV10": {"on_each_member's_sign": {"agree": 2, "disagree": 0}, "on_each_pair's_order": {"agree": 1, "disagree": 0}, "mean_difference": -1.21, "mean_absolute_difference_as_percent_of_the_mean_size": 54.0, "mean_absolute_difference_in_changes_between_members_as_percent_of_their_mean_size": 1.4}}}, {"quantity": "the reaction energy, in eV", "methods_and_checks": ["Plane-wave PAW DFT on slabs in the DFT code, with no zero-point terms. A learned potential proposed the structures, r²SCAN+rVV10 converged them, and any other method is a single point on those. This sort of step hasn't been checked against measurements. Where 17 saddles from the same search were set against experiments, mostly for small molecules on silicon and metals, r²SCAN+rVV10's energy from the gas was off by 0.38 eV on average (70% of their mean size), and too low in 16. RPBE has no dispersion term, so can put a state that dispersion binds, as it does a large adsorbed molecule, far too high. The methods' agreement is therefore also counted without it."], "members": [{"member": "F", "note": "Its own record lists a doubt.", "r²SCAN+rVV10": 2.6, "HSE06-D3(BJ)": 2.54, "rev-vdW-DF2": 2.11, "RPBE": 1.16, "ωB97M-V": 2.45}, {"member": "Cl", "r²SCAN+rVV10": 1.86, "HSE06-D3(BJ)": 2.05, "rev-vdW-DF2": 1.59, "RPBE": 0.65, "ωB97M-V": 1.88}], "agreement": {"margin": 0.03, "all methods but RPBE": {"on_each_member's_sign": {"agree": 2, "disagree": 0}, "on_each_pair's_order": {"agree": 1, "disagree": 0}}, "all methods": {"on_each_member's_sign": {"agree": 2, "disagree": 0}, "on_each_pair's_order": {"agree": 1, "disagree": 0}}, "HSE06-D3(BJ) against r²SCAN+rVV10": {"on_each_member's_sign": {"agree": 2, "disagree": 0}, "on_each_pair's_order": {"agree": 1, "disagree": 0}, "mean_difference": 0.065, "mean_absolute_difference_as_percent_of_the_mean_size": 5.6, "mean_absolute_difference_in_changes_between_members_as_percent_of_their_mean_size": 33.8}, "rev-vdW-DF2 against r²SCAN+rVV10": {"on_each_member's_sign": {"agree": 2, "disagree": 0}, "on_each_pair's_order": {"agree": 1, "disagree": 0}, "mean_difference": -0.38, "mean_absolute_difference_as_percent_of_the_mean_size": 17.0, "mean_absolute_difference_in_changes_between_members_as_percent_of_their_mean_size": 29.7}, "ωB97M-V against r²SCAN+rVV10": {"on_each_member's_sign": {"agree": 2, "disagree": 0}, "on_each_pair's_order": {"agree": 1, "disagree": 0}, "mean_difference": -0.065, "mean_absolute_difference_as_percent_of_the_mean_size": 3.8, "mean_absolute_difference_in_changes_between_members_as_percent_of_their_mean_size": 23.0}, "RPBE against r²SCAN+rVV10": {"on_each_member's_sign": {"agree": 2, "disagree": 0}, "on_each_pair's_order": {"agree": 1, "disagree": 0}, "mean_difference": -1.33, "mean_absolute_difference_as_percent_of_the_mean_size": 59.4, "mean_absolute_difference_in_changes_between_members_as_percent_of_their_mean_size": 31.1}}}]}